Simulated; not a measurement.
{"step": "Ru(CH3)Cp(CO)2* → Ru(CH3)Cp(CO)* + CO*", "covered_by": "CO*, 12 in the cell, or 7.5 a nm²", "abbreviations": {"Cp": "cyclopentadienyl, C5H5"}, "face": "Ru(0001)", "about": "Part of a network of reactions for the thermal atomic layer deposition of Ru on itself. The slab was cut from the crystal at rev-vdW-DF2's lattice (a = 2.711, c = 4.276 Å), and is 6.4 Å thick, with its lowest 50% of atoms held. In rev-vdW-DF2's tests of this slab with Cl, CO and an adatom, a finer k-mesh than the energies' moved an energy of adsorption by up to 0.01 eV (0.5%), a wider cell (where the site was the same) by 0.01 eV (0.6%), and more held layers by 0.07 eV (3.3%), where the percentages are of those energies' mean size.", "method": "Plane-wave PAW DFT in our DFT code. rev-vdW-DF2 made the structures and vibrations, from starts that learned potentials proposed, and r²SCAN+rVV10, optB88-vdW and RPBE are single points on those structures. optB88-vdW is close kin to rev-vdW-DF2, so their agreement shows little. RPBE has no dispersion, so it binds large fragments too weakly, to the slab and to each other. A star marks what is adsorbed. Energies are electronic, with no zero-point energy unless they say so. PET-MAD ran with D3 dispersion. The slab is Ru100, with its lowest 50 atoms held, in a cell of 1.59 nm² by 25 Å, with a dipole correction. Its k-mesh is 2×2 shifted for structures and 3×3 shifted for energies, which are extrapolated from a Gaussian smearing of 0.2 eV. Each energy had a search for lower electronic states. rev-vdW-DF2's also tested for a magnet, and the other methods have spin only where it found one. In a bond or a structure the slab's atoms are marked (s) and the layer's (l), and z is from the slab's highest atom under the layer alone. Atoms count as bonded within 1.22 times the sum of their covalent radii plus 0.1 Å, and hollows of different stacking aren't told apart. Wavenumbers are with the slab held still, so by the reduced mass the stretch of a bond to one of its atoms is too low, by up to about half where that atom is much the lighter. The layer is held still too, so the stretch of a heavy atom's bond to one of its light atoms can be several times too low. The layer's copies are spectators, and whatever the equation names is added to them. Every structure has that same count, which stay whole on the slab but are arranged anew, and its energy is taken against the layer alone, as its own search arranged it, which needn't be the lowest way. What is added can squeeze the spectators into the rest of a small cell, which can cost more than on a wide face at this coverage. Only a metal atom that is added, bare or in a complex, may bond to spectators, and not if one of its ligands is their like. Any other bond to one counts as another species, and so as another step. Whether such a layer would form, or last at a process's temperature, isn't tested here. Each reactant and product is at its lowest found, in a cell of its own with the whole layer. But Ru(CH3)Cp(CO)2* was sought by landing the free molecule, so a lower form may lie behind a barrier. A path may pass through such a form, and the values still count from the given one.", "the_layer_alone_in_rev-vdW-DF2": {"copies_by_their_bonds": {"C to 1 Ru": 9, "C to 3 Ru": 3}}, "search": "The learned potential PET-MAD began 18 scans and 40 guesses with the bonds half made, tried tops in 64 further arrangements of the spectators, and refined the lowest. DFT tried 3 of its lowest paths, and a lower one may exist. Moves between sites, of the spectators too, are taken to be faster than the step.", "known_errors": ["Against 15 barriers of small molecules on Ru, Rh, Ir and NiAl, derived from measurements (three are those of functionals that match molecular beams, one of them RPBE), the mean absolute error was 0.41 eV (46% of the mean size) in rev-vdW-DF2, 0.50 (55%) in r²SCAN+rVV10, 0.35 (39%) in optB88-vdW and 0.16 (18%) in RPBE. On average rev-vdW-DF2 put the 7 from the gas 0.56 eV (77%) too low, the 5 splittings on the surface 0.29 eV (31%) too low and the 3 recombinations 0.28 eV (22%) too high. In rev-vdW-DF2, 29 differences between them of over 0.2 eV (0.87 on average) were 58% off, and 86% had the right sign. So rev-vdW-DF2 missed our pass mark (0.2 eV and 25%, with differences under 50% off and 85% right in sign). RPBE met it. Trends between faces are barely tested. No measured case had a halogen, a precursor or a large ligand, or was on Mo or a silicide.", "In all 26 whole reactions that were checked against tabulated enthalpies (of metal halides, carbonyls and RuO₄), all four methods put the way from the gaseous precursor to the film too far uphill, by a mean 1.6 to 1.9 eV a molecule (47% to 57% of the mean size). Their spread doesn't show this error, and how it's shared among the steps is unknown.", "That check is of clean faces. Among spectators only two values were checked, water's binding among O on Ru and CO's barrier to burning among O on Rh (with 0.44 of a layer, against the measured 0.5), and the mean absolute error was 0.18 eV (20% of the mean size) in rev-vdW-DF2, 0.33 (37%) in r²SCAN+rVV10, 0.18 (21%) in optB88-vdW and 0.27 (30%) in RPBE. These are too few for a pass.", "A lower arrangement may exist. A fragment that is no step's reactant has seldom had such a start.", "Of 161 random states and tops on covered faces, a search twice as long from another seed found one lower by over 0.1 eV for 29 (18%), by 1.12 eV at most, and only a higher one for 25. It found one for 1 of the 2 that had none.", "In 14 random cases with no spin in the narrower cells, VASP's r²SCAN+rVV10 gave the saddles' heights over their two ends within 0.008 eV of this program's on average (1.0% of their mean size), and 0.04 eV at worst."], "outcome": "The top is a saddle that was converged on DFT's forces, with a negative curvature along its mode. DFT relaxations from its two sides gave the structures before and after it. Those could stop at 0.05 eV/Å, so either may be a shelf and no true minimum.", "top_above_the_reactants_eV": {"covered": {"rev-vdW-DF2": 0.38, "r²SCAN+rVV10": 0.42, "optB88-vdW": 0.31, "RPBE": 0.27, "range": "0.15 eV, 43% of their mean size (0.11 eV without RPBE)"}, "clean": {"rev-vdW-DF2": 0.19, "r²SCAN+rVV10": 0.21, "optB88-vdW": 0.07, "RPBE": -0.02}}, "top_above_the_free_molecule_eV": {"covered": {"rev-vdW-DF2": -2.16, "r²SCAN+rVV10": -2.55, "optB88-vdW": -1.91, "RPBE": 1.68, "range": "4.23 eV, 204% of their mean size (0.64 eV without RPBE)", "signs": "differ, but only by RPBE's"}, "clean": {"rev-vdW-DF2": -2.64, "r²SCAN+rVV10": -3.13, "optB88-vdW": -2.58, "RPBE": -0.44}}, "rise_of_the_top_from_the_clean_face_eV": {"rev-vdW-DF2": 0.48, "r²SCAN+rVV10": 0.58, "optB88-vdW": 0.66, "RPBE": 2.11, "range": "1.63 eV, 170% of their mean size (0.18 eV without RPBE)", "signs": "agree"}, "entrance": "PET-MAD pressed the molecule through the layer onto the slab and lifted it off in several ways, and DFT relaxed only the highest point of the lowest one or two, with the height of its centre held and springs that keep its bonds from stretching far, which can raise it. A point whose layer then moved by over 0.8 Å is passed over, so the easiest way in may be lower. It lay 4.6 Å from the slab, and at 0.04 eV against the free molecule in rev-vdW-DF2. So no clear barrier over the gas was seen, but the potential may hide one further in. The layer moved by up to 0.4 Å in that relaxation, so a point further in may lie higher.", "rates": {"about": "By transition-state theory, at kT/h over the highest in free energy of the top and the two sides, with no tunnelling, diffusion or count of equivalent paths. Where two fragments meet, a constant is per site, and is to be multiplied by both coverages. The adsorbate's atoms vibrate harmonically on a rigid slab, with imaginary modes and those under 50 cm⁻¹ raised to that, which understates the entropy of what is loosely bound. They leave out the layer's own vibrations and the entropy of its arrangements. The products apart have no energy here, so no rise to them is counted.", "°C": [200, 300, 400], "forward": {"rev-vdW-DF2_zero_point_change_to_the_top_eV": -0.02, "rev-vdW-DF2_prefactor_over_the_top_at_300_°C_per_s": "8.3e+12", "log10_rate_constant_per_s": {"rev-vdW-DF2": [9.0, 9.8, 10.2], "r²SCAN+rVV10": [8.7, 9.4, 10.0], "optB88-vdW": [9.8, 10.4, 10.8], "RPBE": [10.3, 10.7, 11.1], "range": [1.6, 1.3, 1.1], "range_without_RPBE": [1.1, 1.0, 0.8]}}, "from_the_gas": {"about": "Of an ideal gas that is trapped at every collision, and then either leaves or takes this step, on 15 sites a nm². It assumes a free way to where the path begins, which may be a ready hole in the layer, so the real chance may be orders of magnitude lower.", "collisions_per_site_and_s_at_10_Pa": [5200.0, 4800.0, 4400.0], "log10_chance_per_collision_if_the_way_in_is_free": {"rev-vdW-DF2": [0.0, 0.0, 0.0], "r²SCAN+rVV10": [0.0, 0.0, 0.0], "optB88-vdW": [0.0, 0.0, 0.0], "RPBE": [-25.1, -21.9, -19.6], "range": [25.1, 21.9, 19.6], "range_without_RPBE": [0.0, 0.0, 0.0]}}}, "in_rev-vdW-DF2": {"apart": {"Ru(CH3)Cp(CO)2*": "Ru to 3 Ru; C to 3 Ru (×2); O to 1 Ru (×2)"}, "along_the_path": {"before": {"eV_against_the_top_on_the_structures_mesh": -0.37, "parting_Ru1–C16_Å": 1.98, "bonded": "Ru to 3 Ru; C to 3 Ru (×2); O to 1 Ru (×2)"}, "top": {"eV_against_the_top_on_the_structures_mesh": 0.0, "parting_Ru1–C16_Å": 2.59, "bonded": "Ru to 2 Ru; C to 1 Ru; C to 2 Ru; O to 1 Ru"}, "after": {"eV_against_the_top_on_the_structures_mesh": -0.18, "parting_Ru1–C16_Å": 3.25, "bonded": "Ru to 2 Ru; H to 1 Ru; C to 3 Ru; C to 2 Ru; O to 1 Ru"}}, "at_the_top": {"bonds_to_the_slab_Å": {"Ru1–Ru(s)": [2.68, 2.78], "C16–Ru(s)": [1.9], "C18–Ru(s)": [2.04, 2.48], "O19–Ru(s)": [2.23]}, "own_bonds_Å": {"Ru1–C2": 2.18, "Ru1–C6": 2.31, "Ru1–C8": 2.21, "C6–C8": 1.44, "Ru1–C10": 2.19, "C8–C10": 1.43, "Ru1–C12": 2.26, "C10–C12": 1.43, "Ru1–C14": 2.33, "C6–C14": 1.43, "C12–C14": 1.42, "C16–O17": 1.18, "Ru1–C18": 1.94, "C18–O19": 1.23}, "bader_charge_e": -0.24, "bader_charges_e": {"Ru1": 0.63, "C2": -0.18, "C6": -0.09, "C8": -0.08, "C10": -0.08, "C12": -0.07, "C14": -0.07, "C16": 0.73, "O17": -1.1, "C18": 0.58, "O19": -1.09}, "work_function_eV": {"the_layer_alone": 6.45, "with_it": 5.72}, "wavenumbers_cm-1": "85i 53 71 88 98 105 121 138 183 216 226 252 273 310 316 334 356 393 416 429 448 459 543 560 574 764 789 793 812 820 848 870 915 937 992 1000 1045 1052 1108 1231 1242 1313 1333 1349 1403 1405 1407 1535 1831 2613 2999 3080 3142 3151 3158 3161 3185", "to_the_nearest_spectators_Å": ["H7–O(l) 2.34", "H15–O(l) 2.42", "H9–O(l) 2.45"], "structure_Å": "Ru1 0.00 0.00 2.34; C2 1.56 1.46 2.80; H3 1.12 2.35 3.26; H4 2.18 1.84 1.94; H5 2.29 0.99 3.47; C6 -1.79 -1.11 3.29; H7 -2.62 -1.61 2.82; C8 -0.53 -1.70 3.64; H9 -0.22 -2.72 3.42; C10 0.23 -0.74 4.39; H11 1.22 -0.90 4.81; C12 -0.56 0.45 4.48; H13 -0.27 1.38 4.96; C14 -1.80 0.22 3.81; H15 -2.61 0.93 3.70; C16 -0.94 2.34 1.73; O17 -1.08 3.00 2.69; C18 1.64 -0.82 1.69; O19 2.78 -1.08 2.04; Ru(s) 0.63 -0.99 -0.07; Ru(s) -0.74 1.43 0.07; Ru(s) 3.32 -0.95 -0.13; O(l) -4.75 -2.55 2.60; O(l) -4.76 0.56 2.66; O(l) -2.09 -4.10 2.64"}}, "notes": ["In RPBE the reactant lies above the free molecule at this structure, so barriers and rates from that state mean little there."], "doubts": ["Some of these results are doubtful; see the notes after them."], "notes_on_the_results": {"doubts": ["On PET-MAD 16 of 112 starts of Ru(CH3)Cp(CO)2* on the clean face broke up, so it may split as it lands. Its state is only the lowest that stayed whole."]}, "run_times": ["a search for a fragment's layers with the learned potential PET-MAD (162 atoms): 6,387 s on 16 vCPUs (Intel Xeon).", "anneals by molecular dynamics, and relaxations with a learned potential, and not DFT (124 atoms): 108 s on one shared H100.", "relaxations with a learned potential, and not DFT (124 atoms): 2 s on one shared H100.", "rev-vdW-DF2 relaxation of a slab in our DFT code, 4 runs (124 atoms): 232 to 694 s each on 16 vCPUs (AMD EPYC).", "rev-vdW-DF2 single point on a slab in our DFT code, with a search for lower electronic states, 3 runs (124 to 143 atoms): 62 to 3,045 s each on 16 vCPUs (AMD EPYC, Intel Xeon).", "a search for a fragment's poses with the learned potential PET-MAD (119 atoms): 1,992 s on 16 vCPUs (Intel Xeon).", "a search for a step's saddles with the learned potential PET-MAD, 2 runs (119 to 143 atoms): 1,547 to 1,800 s each on 16 vCPUs (AMD EPYC, Intel Xeon).", "a search for a fragment's poses among spectators with the learned potential PET-MAD (143 atoms): 1,389 s on 16 vCPUs (AMD EPYC).", "rev-vdW-DF2 search for a saddle and its ends in our DFT code, with the learned potential PET-MAD choosing the steps (143 atoms): 7,113 s on 16 vCPUs (Intel Xeon).", "r²SCAN+rVV10 single point on a slab in our DFT code, with a search for lower electronic states, 2 runs (124 to 143 atoms): 342 to 456 s each on 16 vCPUs (AMD EPYC).", "optB88-vdW single point on a slab in our DFT code, with a search for lower electronic states, 2 runs (124 to 143 atoms): 107 to 562 s each on 16 vCPUs (AMD EPYC, Intel Xeon).", "RPBE single point on a slab in our DFT code, with a search for lower electronic states, 2 runs (124 to 143 atoms): 99 to 328 s each on 16 vCPUs (AMD EPYC, Intel Xeon).", "rev-vdW-DF2 force constants of an adsorbate by finite differences in our DFT code, 4 runs (143 atoms): 1,138 to 3,115 s each on 16 vCPUs (AMD EPYC, Intel Xeon)."]}